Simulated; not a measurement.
{"formula": "Rb3Sc(OH)6", "space_group": "R-3c", "property": "electronic permittivity and Born charges", "method": {"name": "HSE06 perturbation theory, with the ions held, on the structure from r²SCAN", "program": "dft", "known_error": "In our tests of HSE06 on 19 crystals without moments, the electronic permittivity was typically 2% from the measured one, and at worst 35% too low, but no tested crystal was molecular or hydrogen-bonded."}, "notes": ["The indices and the reflectance, at normal incidence, hold well below the gap and above the vibrations, and the polarisability is by Clausius and Mossotti's relation. A single permittivity is a mean over directions, and the single index and the reflectance follow from the mean electronic permittivity. The principal indices are listed lowest first, and the birefringence is their spread.", "Tensors have x along a and y in the plane of a and b, and a Born tensor is that of the atom at its site's listed position, with a row for each direction of the field.", "The remaining notes are on the crystal's structure and ground state.", "The gap in r²SCAN is typically 20 to 30% too narrow, by our tests."], "caution": "Some of these results are doubtful; see the notes after them.", "values": {"electronic_permittivity": 2.41, "refractive_index": 1.55, "principal_refractive_indices": [1.547, 1.547, 1.565], "birefringence": 0.018, "reflectance_below_the_gap": 0.047, "electronic_polarisability_Å3_per_formula_unit": 16.3, "electronic_permittivity_tensor": [[2.39, 0, 0], [0, 2.39, 0], [0, 0, 2.45]], "born_charges_e": [{"site": "Rb", "mean": 1.23, "tensor": [[1.23, 0, 0], [0, 1.32, 0.18], [0, 0.17, 1.13]]}, {"site": "Sc", "mean": 3.32, "tensor": [[3.19, -0.01, 0], [0.01, 3.19, 0], [0, 0, 3.58]]}, {"site": "O", "mean": -1.44, "tensor": [[-1.25, 0.18, -0.27], [0.18, -1.64, 0.28], [-0.32, 0.35, -1.43]]}, {"site": "H", "mean": 0.27, "tensor": [[0.23, -0.01, 0.18], [0, 0.32, -0.01], [0.19, -0.02, 0.26]]}]}, "structure": {"cell": {"a": 11.376, "c": 11.408}, "sites": [["Rb", "18e", 0.3792, 0, 0.25], ["Sc", "6b", 0, 0, 0], ["O", "36f", 0.0162, 0.1603, 0.3913], ["H", "36f", 0.0563, 0.158, 0.3177]], "relaxed_in": "r²SCAN", "starting_structure": "a calculated one from the Materials Project"}, "ground_state": {"method": "r²SCAN", "program": "dft", "energy_above_hull_meV_per_atom": 10, "magnetic_order": "none"}, "notes_on_the_results": {"notes": ["The structure's stability wasn't tested in HSE06. In r²SCAN a vibration at Γ is imaginary, at 82i cm⁻¹."]}, "run_times": {"this_property": ["HSE06 single point (32 atoms, 2×2×2 k-mesh): 10 s on 16 vCPUs (Intel Xeon).", "HSE06 DFPT permittivity and Born charges with their ground state (32 atoms, 2×2×2 k-mesh, further k-points of its own for the field's response): 51 s on 16 vCPUs (Intel Xeon).", "Together these used 16 vCPU-minutes."]}}